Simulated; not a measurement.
{"formula": "ZrSiSe", "space_group": "P4/nmm", "property": "dilute substitutional solute", "of": {"solute": "B", "on_the_site_of": "Se"}, "method": {"name": "r²SCAN supercell, relaxed in a fixed cell and corrected for its strain", "program": "dft", "known_error": "In pure non-magnetic metals, plain r²SCAN missed 22 measured heats of solution by 0.13 eV on average and up to 0.5, 32 changes of volume by 0.6 Å³ and up to 3.8, with transition metals' the worst, and 18 bindings with a vacancy by 0.07 eV and up to 0.2, and all three heats at saturation were 0.3 to 0.7 eV too high; no compound was checked."}, "notes": ["One atom of B took the place of one of Se in a supercell of 48 atoms that repeats every 10.2 Å, and the atoms were relaxed in the fixed cell."], "values": {"replaces": "Se", "heat_of_solution_from_its_element_eV": 2.03, "chemical_potential_of_the_replaced_atom_for_that_heat_from_its_element_eV": -1.65, "heat_of_solution_at_saturation_eV": 2.65, "change_of_volume_Å3_per_solute_atom": -7.2}, "structure": {"origin_choice": 2, "cell": {"a": 3.604, "c": 8.681}, "sites": [["Zr", "2c", 0.25, 0.25, 0.2485], ["Si", "2a", 0.75, 0.25, 0], ["Se", "2c", 0.25, 0.25, 0.6301]], "relaxed_in": "r²SCAN", "starting_structure": "a measured one from the Crystallography Open Database"}, "ground_state": {"method": "r²SCAN", "program": "dft", "energy_above_hull_meV_per_atom": 0, "magnetic_order": "none"}, "notes_on_the_results": {"notes": ["Its heat of solution on Se is 2.03 eV, counted from α-rhombohedral B (space group R-3m). That is for the growth of the host that favours the solute most, with a chemical potential, counted from the element at 0 K, of −1.65 eV for Se, in equilibrium with solid ZrSi from the Materials Project. At saturation the heat on Se is 2.65 eV, with chemical potentials, counted from the elements at 0 K, of −0.61 eV for B and −1.64 eV for Se, in equilibrium with solid ZrSi₂ from the Materials Project and solid ZrB₂ from the Materials Project. The higher the heat at saturation, the less dissolves there. The other elements' sites weren't calculated, and may be cheaper.", "Relaxing moves the nearest atoms: 4 Zr by 0.09 Å inwards. The B ends 0.85 Å off the site, and as nearest neighbours has 4 Zr at 2.47 Å. By the cell's stress and the host's bulk modulus, each atom of B would shrink the crystal by 7.2 Å³, or 38% of a mean atom's volume. For the fixed cell's strain, 0.01 eV has been taken off its energy there. This state has no moments, and no run started with one on the solute.", "No site between the atoms was calculated. The cell was relaxed again after the B had been pushed 0.3 Å off its place, so that no symmetry could hold it. That gained no more than 0.02 eV. A lower form may still have been missed. Zero-point motion and the entropy of vibrations are left out."]}, "run_times": {"this_property": ["Choice of a supercell: 3 s on 16 vCPUs (AMD EPYC).", "r²SCAN single point, 3 runs (6 atoms, 1,600 k-points): 13 to 14 s each on 4 vCPUs (AMD EPYC), summing to 40 s.", "r²SCAN single point, 2 runs (48 atoms): 24 s (16 k-points, spin-polarised) and 65 s (200 k-points) on 16 vCPUs (AMD EPYC).", "r²SCAN relaxation in a fixed cell, 3 runs (48 atoms, 16 k-points): from 19 s (4 steps) to 45 s (5 steps) on 16 vCPUs (AMD EPYC), summing to 89 s.", "Together these used 51 vCPU-minutes.", "Its runs, timed or not, include those on the perfect crystal, but not any shared ones behind its elements' energies and its competing phases."]}}